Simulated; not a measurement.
{"formula": "KAlO2", "space_group": "Fd-3m", "property": "relaxed structure and formation energy", "method": {"name": "r²SCAN", "program": "dft", "known_error": "On oxides and halides in our tests, it missed measured formation enthalpies by 0.07 eV per atom and volumes by 1% on average. Its competing phases and elements may have used any of our builds. Put on one zero, their energies agreed within 0.13 meV per atom in nine of ten, but about one magnetic run in fifty ended in another state."}, "notes": ["A learned potential took the relaxation's first steps, and DFT finished it. No distortion of lower symmetry was looked for, except any that an order of spins or orbitals brings, so the crystal may be unstable against one.", "The hull is built from a list of measured and predicted phases of these elements, in the same method. Most of those were relaxed by a learned potential and then loosely by DFT, which in a few left the potential's cell as it was.", "The formation energy is relative to bcc K, fcc Al and O₂ molecules.", "A real form can lie above another if it is made at high pressure or temperature. DFT can also misrank two forms, as r²SCAN puts rutile above anatase, and hcp Co above bcc.", "The gap in r²SCAN is typically 20 to 30% too narrow, by our tests."], "structure": {"origin_choice": 2, "cell": {"a": 7.981}, "sites": [["K", "8a", 0.125, 0.125, 0.125], ["Al", "8b", 0.375, 0.375, 0.375], ["O", "16d", 0.5, 0.5, 0.5]], "relaxed_in": "r²SCAN", "before_relaxation": {"source": "a calculated one from the Materials Project", "space_group": "Fd-3m", "origin_choice": 2, "cell": {"a": 8.059}, "sites": [["K", "8a", 0.125, 0.125, 0.125], ["Al", "8b", 0.375, 0.375, 0.375], ["O", "16d", 0.5, 0.5, 0.5]]}}, "values": {"formation_energy_eV_per_atom": -2.731, "energy_above_hull_meV_per_atom": 80, "cohesive_energy_eV_per_atom": 5.26, "band_gap_eV": 3.72, "gap_is_direct": true, "least_direct_gap_eV": 3.72, "density_g_per_cm3": 2.56, "volume_Å3_per_atom": 15.88, "magnetic_order": "none", "dimensions_of_bonding": 3, "is_polar": false, "nearest_neighbours_Å": {"Al–O": 1.73, "K–O": 3.31}, "neighbours": {"K": "12 O at 3.31 Å", "Al": "4 O at 1.73 Å [AlO₄ tetrahedron]", "O": "2 Al at 1.73 Å (180° apart) and 6 K at 3.31 Å"}, "shortest_distances_of_other_pairs_Å": {"K–K": 3.46, "K–Al": 3.46, "Al–Al": 3.46}, "lowest_mixture_of_other_formulas": [{"formula": "K3AlO3", "space_group": "C2/m", "share_of_atoms": 0.547, "formation_energy_eV_per_atom": -2.172, "structure_is_from": "the Materials Project"}, {"formula": "KAl11O17", "space_group": "P6_3/mmc", "share_of_atoms": 0.453, "formation_energy_eV_per_atom": -3.251, "structure_is_from": "the Materials Project"}], "energy_above_that_mixture_meV_per_atom": -70}, "measured": ["Measured on KAlO2 (Pbca): formation enthalpy -2.956 eV/atom (298 K).", "Measured on KAlO2 (Pbca): formation enthalpy -1141 kJ/mol (298 K).", "Measured on KAlO2 (Pbca): volume 14.35 Å³/atom (diffraction).", "Measured on KAlO2 (Pbca): volume 14.35 Å³/atom (300 K, diffraction)."], "notes_on_the_results": {"notes": ["Through its 4 O, Al shares corners with 4 Al (Al–O–Al 180°). That count leaves out K.", "The crystal lies 80 meV per atom above another structure of this formula, a measured one (COD 2105200) in space group Pbca. That structure has a formation energy of −2.811 eV per atom and 14.3 Å³ per atom, and is listed with 64 atoms in its primitive cell. On its own mesh of k-points, that structure's gap is 4.9 eV in r²SCAN.", "The relaxed crystal is itself among the listed phases, one from the Materials Project, and the Materials Project or the COD lists a sample in its space group.", "No moments survive from a start with parallel spins.", "The band gap is direct, at Γ. The valence bands are as high at L, to within 0.01 eV."]}, "run_times": {"relaxation_and_ground_state": ["r²SCAN single point, 2 runs (8 atoms): 6 s (4×4×4 k-mesh, spin-polarised) and 11 s (7×7×7 k-mesh) on 4 vCPUs.", "r²SCAN relaxation (8 atoms, 4×4×4 k-mesh, 2 steps): 4 s on 4 vCPUs (Intel Xeon 6975P-C).", "r²SCAN single point with band energies, 2 runs (8 atoms, 4×4×4 k-mesh): 5 s (bands at 12 k-points) and 8 s (bands at 33 k-points) on 4 vCPUs (Intel Xeon).", "Together these used 2.3 vCPU-minutes."]}}